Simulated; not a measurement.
{"formula": "In4Te3", "space_group": "Pnnm", "property": "surface energy and band edges", "of": {"face": "(0 1 0)", "termination": "Te, with In at 0.08 Å, In at 1.78 Å and Te at 2.70 Å beneath it as cut"}, "method": {"name": "r²SCAN+rVV10 on a slab, with HSE06 for the band edges that are marked so", "program": "dft", "known_error": "In our tests on ten faces, ionisation energies were on average 0.4 eV off in HSE06 and 0.8 in r²SCAN, and up to 1.1 and 1.7 too low (MgO), and seven faces' affinities 0.3 and 0.4 eV off on average, and up to 0.9 and 1.2; the surface energy is untested."}, "notes": ["Those differ slightly, which adds to the error of any difference between the runs, and can by itself fail a check.", "The cut isn't flat, but goes round some atoms.", "The slab is bare and stoichiometric. A learned potential (PET-OMat) chose its cut and starting positions, from which r²SCAN+rVV10 relaxed it, with its middle held. A reconstruction may have been missed.", "The remaining notes are on the crystal's structure and ground state.", "The ground state's band edges weren't searched for again with spin–orbit coupling, so its gap with that may be too wide. The ground state's two gaps alone don't show whether spin–orbit coupling has inverted the bands."], "caution": "Some of these results are doubtful; see the notes after them.", "values": {"surface_energy_J_per_m2": 0.38, "ionisation_energy_eV": 4.49, "electron_affinity_eV": 4.16, "ionisation_energy_hse06_eV": 4.54, "electron_affinity_hse06_eV": 4.06, "gap_at_face_eV": 0.33, "tensile_surface_stress_averaged_over_directions_N_per_m": 0.4, "outer_atoms_move_out_from_slab_middle_A": {"Te": -0.1}}, "structure": {"cell": {"a": 12.838, "b": 15.713, "c": 4.454}, "sites": [["In", "4g", 0.0257, 0.1852, 0], ["In", "4g", 0.1063, 0.4292, 0], ["In", "4g", 0.1456, 0.0375, 0], ["In", "4g", 0.1554, 0.7145, 0], ["Te", "4g", 0.3525, 0.4241, 0], ["Te", "4g", 0.3598, 0.0961, 0], ["Te", "4g", 0.3628, 0.7758, 0]], "relaxed_in": "r²SCAN+rVV10", "starting_structure": "a measured one from the Crystallography Open Database", "slab": {"atoms": 56, "thickness_A": 31.4, "surface_cell": {"a": 4.45, "b": 12.84, "gamma": 90.0}}}, "ground_state": {"method": "r²SCAN+rVV10", "program": "dft", "energy_above_hull_meV_per_atom": 0, "magnetic_order": "none"}, "notes_on_the_results": {"notes": ["The cut breaks 7.0 In–Te (3.31 Å) and 1.7 In–In (3.52 Å) bonds per nm², besides 7.0 In–Te (3.58 Å) contacts, for the two new faces together.", "The values leave out spin–orbit coupling, which takes the crystal's gap from 0.33 to 0.31 eV, and can move both band edges. If it inverts the bands, the real face may have states that cross the gap.", "The remaining notes are on the crystal's structure and ground state.", "In r²SCAN+rVV10, a gap as narrow as this crystal's is often half the real one, or less."]}, "run_times": {"this_property": ["The learned potential PET-OMat, first guess at the structure, which DFT may not use (28 atoms): 8 s on 4 vCPUs (Intel Xeon).", "The learned potential PET-OMat, screening and relaxations of candidate slabs, 3 runs (at most 128 atoms): from 64 s (1 face) to 6.8 min (12 faces) on 16 vCPUs, summing to 11 min.", "r²SCAN+rVV10 relaxation in a fixed cell (28 atoms, 10 k-points, cell with vacuum, 5 steps): 73 s on 4 vCPUs (Intel Xeon).", "r²SCAN+rVV10 relaxation in a fixed cell, 8 runs (cell with vacuum): from 37 s (28 atoms, 10 k-points, 6 steps) to 4.6 min (84 atoms, 18 k-points, 7 steps) on 16 vCPUs (AMD EPYC), summing to 14 min.", "r²SCAN+rVV10 single point, 4 runs (28 atoms): from 51 s (8 k-points, cell with vacuum) to 4.7 min (260 k-points) on 4 vCPUs, summing to 7.7 min.", "r²SCAN+rVV10 single point, 14 runs: from 13 s (28 atoms, 8 k-points, cell with vacuum) to 6.5 min (84 atoms, 26 k-points, cell with vacuum) on 16 vCPUs (AMD EPYC), summing to 20 min.", "r²SCAN+rVV10 single point with band energies, 5 runs: from 15 s (28 atoms, 24 k-points, bands at 1 k-point) to 4.2 min (84 atoms, 26 k-points, bands at 15 k-points, cell with vacuum) on 16 vCPUs (AMD EPYC), summing to 11 min.", "HSE06 single point (28 atoms, 10 k-points): 56 s on 32 vCPUs (AMD EPYC).", "HSE06 single point, 3 runs (28 atoms, 8 k-points, cell with vacuum): 12 to 19 min each on 16 vCPUs (AMD EPYC), summing to 49 min.", "HSE06 single point (56 atoms, 5 k-points, cell with vacuum): 83 min on 32 vCPUs (Intel Xeon).", "Together these used 73 vCPU-hours.", "These runs were for 5 cuts of its faces together."]}}